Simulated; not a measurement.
{"formula": "MnIn(BF4)F2", "space_group": "C2", "property": "surface energy and band edges", "of": {"face": "(1 1 -2)", "terminations": ["F, with F at 0.41 Å and Mn at 0.85 Å beneath it as cut", "In, with F at 0.20 Å beneath it as cut"]}, "method": {"name": "r²SCAN+U (U = 1.7 eV on Mn) on a slab", "program": "dft"}, "notes": ["The cut breaks 1.8 In–F (2.27 Å) and 1.8 Mn–F (2.24 Å) bonds per nm², for the two new faces together.", "The slab's two sides differ, so its energy and stress are their means, and any pair of numbers is in the order of the terminations.", "With a U, the d or f electrons at a face may have several states, and no other was sought.", "The slab is bare and stoichiometric. A learned potential (PET-OMat) chose its cut.", "The remaining notes are on the crystal's structure and ground state.", "In our tests on five chlorides and bromides, the gap in r²SCAN with a U was up to 1.5 eV too narrow. We have tested no fluoride, whose gap may be several eV too narrow.", "r²SCAN+U can choose the wrong magnetic order, or give one to a crystal that really has none."], "caution": "Some of these results are doubtful; see the notes after them.", "structure": {"cell": {"a": 5.193, "b": 9.758, "c": 6.492, "beta": 103.93}, "sites": [["Mn", "2a", 0, 0, 0], ["In", "2b", 0, 0.6518, 0.5], ["B", "2a", 0, 0.3004, 0], ["F", "4c", 0.1141, 0.214, 0.8731], ["F", "4c", 0.1992, 0.3829, 0.1244], ["F", "4c", 0.2428, 0.4958, 0.7261]], "relaxed_in": "r²SCAN+U (U = 1.7 eV on Mn)", "starting_structure": "a calculated one from the Alexandria database", "slab": {"atoms": 54, "thickness_A": 17.3, "surface_cell": {"a": 5.53, "b": 10.11, "gamma": 82.1}}}, "values": {"mean_surface_energy_J_per_m2": null, "ionisation_energy_eV": null, "electron_affinity_eV": null}, "ground_state": {"method": "r²SCAN+U", "program": "dft", "energy_above_hull_meV_per_atom": 120, "magnetic_order": "ferromagnetic", "kind_of_order_is_decided_in_this_method": false}, "notes_on_the_results": {"notes": ["As cut, the slab has an electric field inside, from a polar cut or from charge that passes between its sides, and it wasn't relaxed. Another termination of this face needn't have one. Such a field tilts a slab's levels, and makes its energy depend on its thickness. So its figures are unreliable, and none is given as a value.", "The remaining notes are on the crystal's structure and ground state.", "The magnetic order is undecided, since the lowest states are too close to rank with confidence.", "The gap depends on the order: in r²SCAN+U and on the same k-points, another state, with opposed spins and no net moment, has a gap that is 0.08 eV wider."], "on_the_method": {"known_error": "None applies, since it gives no value."}}, "run_times": {"this_property": ["The learned potential PET-OMat, first guess at the structure, which DFT may not use (9 atoms): 9 s on 4 vCPUs (AMD EPYC).", "The learned potential PET-OMat, screening and relaxations of candidate slabs, 5 runs (at most 96 atoms): from 1.7 min (1 face) to 6.8 min (13 faces) on 16 vCPUs (AMD EPYC), summing to 14 min.", "r²SCAN+U single point, 18 runs (spin-polarised): from 12 s (18 atoms, 48 k-points) to 63 min (108 atoms, 30 k-points, cell with vacuum) on 16 vCPUs, summing to 2.6 h.", "r²SCAN+U single point, 3 runs (9 atoms, spin-polarised): from 28 s (108 k-points) to 31 s (72 k-points) on 4 vCPUs (Intel Xeon), summing to 89 s.", "r²SCAN+U relaxation in a fixed cell, 2 runs (8 k-points, spin-polarised, cell with vacuum): 74 s (36 atoms, 7 steps) and 5.0 min (54 atoms, 12 steps) on 16 vCPUs (Intel Xeon).", "r²SCAN+U single point with band energies (54 atoms, 12 k-points, bands at 18 k-points, spin-polarised, cell with vacuum): 2.2 min on 16 vCPUs (Intel Xeon).", "r²SCAN+U single point with band energies, 2 runs (9 atoms, bands at 1 k-point, spin-polarised): 18 s (36 k-points) and 19 s (48 k-points) on 4 vCPUs (Intel Xeon).", "HSE06 single point with band energies (9 atoms, 36 k-points, bands at 2 k-points, spin-polarised): 39 s on 16 vCPUs (Intel Xeon).", "Together these used 48 vCPU-hours.", "These runs were for 6 cuts of its faces together."]}}